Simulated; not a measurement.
{"formula": "Sc5HfGa6", "space_group": "Immm", "property": "Bader charges", "method": {"name": "r²SCAN, with Bader's analysis of the density", "program": "our DFT code", "known_error": "In our tests on over 100 crystals, our DFT code's and VASP's mean charges of an element differed by 0.01 e in the median, and by about 0.3 e at most, in perchlorates, where our DFT code's match a calculation with all the electrons."}, "notes": ["A Bader charge is not an oxidation state: in a salt it's usually smaller, and in an alloy it also counts how the atoms share the space.", "Our own script averages the atoms' charges, and gives any maximum of the density on a bond between two like atoms of a non-metal or metalloid to those atoms.", "Electrons between the atoms, as in an electride, count as an atom's unless the density has a maximum there.", "The values leave out spin–orbit coupling."], "values": {"mean_charges_e": {"Sc": 1.36, "Hf": 0.94, "Ga": -1.29}, "mean_basin_volumes_Å3": {"Sc": 12.2, "Hf": 18.0, "Ga": 23.9}}, "structure": {"cell": {"a": 4.706, "b": 6.708, "c": 14.086}, "sites": [["Sc", "2a", 0, 0, 0], ["Sc", "4i", 0, 0, 0.3362], ["Sc", "4j", 0.5, 0, 0.169], ["Hf", "2d", 0.5, 0, 0.5], ["Ga", "4h", 0, 0.2518, 0.5], ["Ga", "8l", 0, 0.2482, 0.1666]], "relaxed_in": "r²SCAN", "starting_structure": "a calculated one from the Alexandria database"}, "ground_state": {"method": "r²SCAN", "program": "our DFT code", "energy_above_hull_meV_per_atom": 99, "magnetic_order": "none"}, "run_times": {"this_property": ["Our DFT code, r²SCAN single point with Bader charges (12 atoms, 432 k-points): 23 s on 16 vCPUs (Intel Xeon)."]}}